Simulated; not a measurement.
{"formula": "(H3O)VF6", "space_group": "P-1", "property": "spin–orbit splittings at the band edges", "method": {"name": "r²SCAN with spin–orbit coupling", "program": "dft", "known_error": "In our tests on 11 semiconductors with no atom heavier than tellurium, r²SCAN's split-off energies were typically 5% under the measured ones (in Carrier and Wei, arXiv:cond-mat/0403409), while its gaps are usually too narrow, and its spin splittings have had only one test against measurement (Sakano et al., arXiv:1205.3005)."}, "notes": ["The bands, and so the gap, were made self-consistent with spin–orbit coupling, with no atom moved.", "The crystal has an inversion, which with time reversal keeps every level twofold, so no band's spins are split.", "Coordinates of k are in the reciprocal axes of the conventional cell.", "The remaining notes are on the crystal's structure and ground state.", "In a wide-gap oxide of Ti, V, Nb, Ta, Mo or W, the gap in r²SCAN+rVV10 is typically 0 to 15% below the measured edge of absorption, by our tests."], "caution": "The crystal's structure or ground state is in some doubt; see the notes after the results.", "values": {"r²SCAN_gap_without_the_coupling_eV": 3.54, "r²SCAN_gap_with_the_coupling_eV": 3.54, "valence_top_at": "near k = (0.06, 0.24, −0.17)", "conduction_bottom_at": "zone-boundary point k = (0.5, 0.5, 0.5)", "valence_spin_splitting_meV": 0, "valence_spin_splitting_coefficient_α_eV_Å": 0, "conduction_spin_splitting_meV": 0, "conduction_spin_splitting_coefficient_α_eV_Å": 0}, "structure": {"cell": {"a": 4.709, "b": 6.389, "c": 7.386, "alpha": 87.65, "beta": 86.43, "gamma": 78.79}, "sites": [["V", "2i", 0.0208, 0.2418, 0.2417], ["O", "2i", 0.4818, 0.2637, 0.7445], ["H", "2i", 0.3743, 0.6406, 0.2619], ["H", "2i", 0.4232, 0.2289, 0.8732], ["H", "2i", 0.4401, 0.8686, 0.3233], ["F", "2i", 0.0787, 1.0022, 0.799], ["F", "2i", 0.2494, 0.6955, 0.5871], ["F", "2i", 0.1993, 0.6263, 0.9265], ["F", "2i", 0.1533, 0.48, 0.2857], ["F", "2i", 0.3211, 0.1808, 0.0714], ["F", "2i", 0.2715, 0.0952, 0.4008]], "relaxed_in": "r²SCAN+rVV10", "starting_structure": "a guess, made by putting other elements into another crystal's structure, and relaxing or resizing it with learned potentials"}, "ground_state": {"method": "r²SCAN+rVV10", "program": "dft", "energy_above_hull_meV_per_atom": 0, "magnetic_order": "none"}, "notes_on_the_results": {"notes": ["Without the coupling, neither edge is a threefold level that lies clear of the other bands, so no split-off energy is given.", "The remaining notes are on the crystal's structure and ground state.", "The crystal's relaxation moved far from the starting structure."]}, "run_times": {"this_property": ["r²SCAN single point (22 atoms, 40 k-points): 14 s on 4 vCPUs (Intel Xeon).", "r²SCAN single point (22 atoms, 192 k-points): 15 s on 16 vCPUs (Intel Xeon).", "r²SCAN single point with band energies, 2 runs (22 atoms, 40 k-points): 11 s (bands at 186 k-points) and 14 s (bands at 100 k-points) on 16 vCPUs (Intel Xeon).", "r²SCAN+SOC single point with band energies (22 atoms, 40 k-points, with a search for the band edges over many further k-points): 17 s on 16 vCPUs (Intel Xeon).", "Together these used 16 vCPU-minutes."]}}